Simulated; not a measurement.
{"formula": "ZrTeSeS", "space_group": "P2_1/m", "property": "electric field gradients and quadrupole couplings", "method": {"name": "r²SCAN+rVV10", "program": "dft", "known_error": "In our tests on 74 crystals, 83 quadrupole couplings of various elements lay typically 10% from the measured ones, and within 25% four times in five, though small ones can be far off."}, "notes": ["The gradients are for atoms at rest. Vzz is the tensor's principal value of largest size. A coupling is the size of eQVzz/h, for the isotope's tabulated quadrupole moment Q (Stone, IAEA, INDC(NDS)-0833, 2021).", "Spin–orbit coupling is left out, which can move the gradients at and beside Te. In our tests it moved some heavy elements' by next to nothing, and Bi's in Bi₂Se₃ by over half."], "caution": "Some of these results are doubtful; see the notes after them.", "structure": {"cell": {"a": 5.348, "b": 3.793, "c": 9.842, "beta": 100.53}, "sites": [["Zr", "2e", 0.209, 0.25, 0.3605], ["Te", "2e", 0.6371, 0.25, 0.8473], ["Se", "2e", 0.089, 0.25, 0.7935], ["S", "2e", 0.73, 0.25, 0.455]], "relaxed_in": "r²SCAN+rVV10", "starting_structure": "a calculated one from the Open Quantum Materials Database"}, "values": {"sites": {"Zr": {"Vzz_1e21_V_per_m2": 2.9, "asymmetry": 0.68, "isotope": "91Zr", "quadrupole_coupling_size_MHz": 12.3, "highest_NQR_line_MHz": 3.44}, "Te": {"Vzz_1e21_V_per_m2": 80.0, "asymmetry": 0.03}, "Se": {"Vzz_1e21_V_per_m2": 32.4, "asymmetry": 0.02}, "S": {"Vzz_1e21_V_per_m2": 1.57, "asymmetry": 0.99, "isotope": "33S", "quadrupole_coupling_size_MHz": 2.64, "highest_NQR_line_MHz": 1.52}}}, "ground_state": {"method": "r²SCAN+rVV10", "program": "dft", "energy_above_hull_meV_per_atom": 53, "magnetic_order": "none"}, "notes_on_the_results": {"notes": ["By Löwdin's projections, S's p orbital along the axis of Vzz holds 1.57 electrons, and the two across it 1.57 each on average. These counts move charge from anions to cations, so they compare only between sites with like neighbours, and to about 0.03 electron. In our tests an imbalance of under 0.2 electron followed the gradient poorly.", "At Zr, Te and Se, a coarser mesh of k-points may change the gradient by up to a quarter, or by 0.04 × 10²¹ V/m² where it is small.", "Where the asymmetry is near 1, Vzz's sign and axis say little.", "The remaining notes are on the crystal's structure and ground state.", "The ground state's bands, in r²SCAN+rVV10, touch or overlap only slightly, and that functional can close a real gap."]}, "run_times": {"this_property": ["r²SCAN+rVV10 single point with electric field gradients, 2 runs (8 atoms): 17 s (990 k-points) and 19 s (1,980 k-points) on 16 vCPUs (AMD EPYC).", "r²SCAN+rVV10 single point (8 atoms, 448 k-points): 17 s on 16 vCPUs (AMD EPYC).", "Together these used 14 vCPU-minutes."]}}